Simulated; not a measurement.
{"formula": "BiNbSe2", "space_group": "R-3m", "property": "optical response and colour of a metal", "method": {"name": "r²SCAN", "program": "dft", "known_error": "In our tests on 21 metals, its reflectance near 633 nm missed the measured one by 4 percentage points in the median, but by 19 to 28 in copper, TiN and AuAl₂, and in an earlier test by 38 in VN."}, "notes": ["The spectrum is that of independent particles, without local fields or spin–orbit coupling. The free electrons' damping isn't calculated, but taken as 0.1 eV. The transitions between bands are smeared by 0.1 eV, and their lifetimes, which would smooth peaks and dips, are left out.", "A reflectance is a flat surface's at normal incidence, and the colour is that of its mirror reflection in daylight. They and ε are means over polarisations. The film is free-standing and has that mean ε, and the sunlight is AM1.5G. The sphere is far smaller than the wavelength, and a value for a range is a mean over photon energy.", "The lowest plasmon is taken as the first energy at which ε₁ rises through zero with an ε₂ under 2, or under 5 if that zero is sharp. The strongest peak of energy loss can lie far higher."], "values": {"unscreened_plasma_energy_of_free_electrons_eV": 4.83, "least_unscreened_plasma_energy_over_polarisations_eV": 2.64, "polarisation_of_plasmon_and_onset": "across c", "lowest_plasmon_eV": 7.58, "interband_onset_eV": null, "reflectance_percent": {"450 nm": 47, "550 nm": 53, "633 nm": 56, "650 nm": 59}, "permittivity_at_633_nm": {"ε1": -5.4, "ε2": 11}, "interband_ε2": {"0.5 eV": 108, "0.75 eV": 54, "1 eV": 32, "1.25 eV": 24, "1.5 eV": 17, "2 eV": 10, "3 eV": 6.7, "5 eV": 6.7}, "plasmonic_quality_−ε1/ε2_at_633_nm": 0.51, "colour_CIELAB": {"L*": 77, "a*": 2, "b*": 6, "C*": 7}, "sunlight_absorbed_by_an_opaque_piece_percent": 37, "daylight_through_a_10_nm_film_percent": 39, "width_of_hyperbolic_range_eV": 0.0, "absorption_of_a_small_sphere_in_water_um2_per_um3": {"400 to 700 nm": 25, "700 to 1350 nm": 4.9}, "mean_interband_ε2_from_800_to_2500_nm": 43}, "structure": {"cell": {"a": 3.496, "c": 27.941}, "sites": [["Bi", "3a", 0, 0, 0], ["Nb", "3b", 0, 0, 0.5], ["Se", "6c", 0, 0, 0.1073]], "relaxed_in": "r²SCAN", "starting_structure": "a calculated one from the Alexandria database"}, "ground_state": {"method": "r²SCAN", "program": "dft", "energy_above_hull_meV_per_atom": 123, "magnetic_order": "none"}, "notes_on_the_results": {"notes": ["The free electrons' plasma energy is 4.83 eV (5.6 across c and 2.6 along c). The plasmon is given for light polarised across c, where the crystal conducts best. That polarisation's ε₁ first rises through zero at 5.03 eV, but with an ε₂ of 4.5 that is too damped to count as a plasmon. With such a loss a zero counts only if its width is under a fifth of its energy, and this one's width is 2.16 eV. The lowest zero that is sharp, or has little loss, is the plasmon at 7.58 eV. By axis, the lowest plasmons are: 7.58 eV (a zero at 5.03 eV is too damped) across c and none under 8 eV (a zero at 0.28 eV is too damped) along c.", "Up to 8 eV, the mean ε₂ of the transitions between bands has local peaks of 110 at 0.5 eV and 11 at 4.5 eV. For light polarised across c, the ε₂ of the transitions between bands is already over 1 at 0.3 eV, the lowest energy that is looked at, so no onset is given. A clear window, in which it stays under 1 just above the plasmon, is looked for only where the plasmon lies under 5 eV.", "At 633 nm, by axis, ε is −7.7 + 10i across c and −0.76 + 11i along c. Depending on the polarisation, it reflects 62% across c and 45% along c, a contrast of 17 points.", "Between 0.5 and 5 eV, a small sphere of it in water absorbs with its most prominent peak at 3.05 eV, where its cross-section for each volume is 40 μm² per μm³ and ε is −2.3 + 6.2i for the polarisation that absorbs most. By 5 eV that cross-section has risen further, to 66. The sphere's plasmon needs ε₁ near −3.5 and a small ε₂.", "From 2.06 eV to 4.56 eV, ε₁ is negative for one polarisation and positive for another, and that is the widest of several such stretches. But to count as hyperbolic it has to be larger in size than ε₂ in both, and no such range is 0.05 eV wide. Within that stretch it comes nearest at 2.76 eV, where ε is −4.8 + 7.8i across c and 5.4 + 7.5i along c."]}, "run_times": {"this_property": ["r²SCAN single point with independent-particle optics (4 atoms, 722 k-points, 361-point k-mesh for the optics, 64 bands, k·p interpolation between the k-points): 21 s on 4 vCPUs (AMD EPYC)."]}}